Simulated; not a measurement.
{"formula": "RbSeH", "space_group": "P2_1/m", "property": "refractive index and optical absorption", "method": {"name": "r²SCAN+rVV10 by independent particles, moved to HSE06's gap, without excitons, local fields, phonons or spin–orbit coupling", "program": "dft", "known_error": "In our tests on 54 crystals with direct gaps over 1.2 eV, it missed the refractive index measured below the gap by 3% on average, while Abbe numbers were about a quarter too high, and absorption near the edge was often only half the measured."}, "notes": ["The onsets share the error of HSE06's gap. In our tests on 150 semiconductors to which it gave 1 to 4 eV, HSE06 missed the measured gap by 0.3 eV on average, and was up to about 1 eV too narrow in ionic ones.", "The remaining notes are on the crystal's structure and ground state.", "The gap in r²SCAN+rVV10 is typically 20 to 30% too narrow, by our tests."], "caution": "Some of these results are doubtful; see the notes after them.", "values": {"refractive_index_at_long_wavelengths": 1.76, "electronic_permittivity": 3.09, "refractive_index_at_589_nm": 1.81, "birefringence_at_long_wavelengths": 0.011, "birefringence_at_589_nm": 0.007, "abbe_number": 20, "onset_of_direct_absorption_at_1_per_μm_eV": 3.72, "onset_above_band_gap_eV": 0.03, "onset_of_direct_absorption_at_10_per_μm_eV": 4.66, "direct_absorption_at_589_nm_per_μm": 0, "efficiency_of_an_ideal_solar_cell_0.5_μm_thick_by_direct_absorption_percent": 0.5}, "structure": {"cell": {"a": 4.576, "b": 5.372, "c": 7.053, "beta": 102.83}, "sites": [["Rb", "2e", 0.2475, 0.25, 0.2557], ["H", "2e", 0.5398, 0.25, 0.8918], ["Se", "2e", 0.248, 0.25, 0.7527]], "relaxed_in": "r²SCAN+rVV10", "starting_structure": "a calculated one, made by putting other elements into a structure from the Materials Project or the Crystallography Open Database and relaxing it with the learned potential PET-OMat"}, "ground_state": {"method": "r²SCAN+rVV10", "program": "dft", "energy_above_hull_meV_per_atom": 14, "magnetic_order": "none"}, "notes_on_the_results": {"notes": ["Every transition is moved up by 0.57 eV, which makes the least direct gap 3.69 eV, as in HSE06. That is also its band gap.", "The transition across r²SCAN+rVV10's least direct gap, at Γ, is allowed: its Kane energy 2|p|²/m is 4.33 eV, as a mean over polarisations. That is summed over the 2 transitions within about 0.03 eV of the lowest.", "Some polarisation reaches 1 per μm at 3.70 eV, and at 4.50 eV all of them do, a spread of 0.79 eV. The first polarisation lies at 29° from c and the last at 43° from a, 89° apart.", "Up to 11 eV, the mean ε₂, smoothed by 0.1 eV, has peaks of 2.9 at 5.5 eV, 2.5 at 7.4 eV and 6.7 at 9.1 eV.", "Spin–orbit coupling, which is left out, narrows the least direct gap by 0.12 eV, and may move the onsets by as much.", "The remaining notes are on the crystal's structure and ground state.", "The crystal lies 14 meV per atom above another structure of this formula, one from our own calculations in space group I4/m."]}, "run_times": {"this_property": ["HSE06 single point with band energies (6 atoms, 30 k-points, bands at 7 k-points): 8 s on 16 vCPUs (AMD EPYC).", "r²SCAN+rVV10 single point with independent-particle optics (6 atoms, 96 k-points, 57 bands, k·p interpolation between the k-points): 25 s on 4 vCPUs (Intel Xeon).", "r²SCAN+rVV10 single point with independent-particle optics (6 atoms, 96 k-points, 1 k-point for the optics, 14 empty bands): 16 s on 4 vCPUs (Intel Xeon).", "Together these used 4.9 vCPU-minutes."]}}